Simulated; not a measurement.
{"formula": "Co2(OH)3Cl", "space_group": "C2/m", "property": "magnetic ordering temperature, exchange couplings and magnons", "method": {"name": "r²SCAN+U (U = 2.3 eV on Co) fit to collinear orders' energies, with a classical Monte Carlo", "program": "The DFT code and UppASD 6.0.2", "known_error": "On oxides and fluorides with a U it was mostly too low, and came within a quarter of the measured ordering temperature for 7 of 9 in our first test but only 1 of 11 in a second, where it gave 0.1 to 2 times the measured one, and it was far too high for a ferromagnetic iodide."}, "notes": ["These values belong to the calculated collinear order, which may well not be the real one, and another order would have others.", "The couplings are from the energies of collinear orders, with the relaxed crystal held. 25 runs were made, in cells of up to 36 atoms. The k-meshes have 24 to 48 points.", "The model leaves out anisotropy, which can hold a collinear order against a small gain.", "The Curie–Weiss temperature is much rougher than an ordering temperature, and can have the wrong sign where couplings compete.", "A coupling's neighbours are the number of such pairs that an atom of its first site has, on average.", "With the same couplings, quantum spins S would have mean-field and Curie–Weiss temperatures (S + 1)/S times as large as these classical ones.", "With a U the couplings and magnons may still be too strong. Classical spins order too low, which can hide that in the temperature.", "An element's sites are numbered as they come in the structure.", "The remaining notes are on the crystal's structure and ground state.", "In our tests on oxides, the gap in r²SCAN with a U missed measured ones by 0.5 eV on average, and was about as often too wide as too narrow.", "r²SCAN+U can choose the wrong magnetic order, or give one to a crystal that really has none.", "With a U, an order of the d orbitals can distort a crystal far more than it really does."], "caution": "Some of these results are doubtful; see the notes after them.", "structure": {"cell": {"a": 10.385, "b": 6.887, "c": 6.219, "beta": 118.01}, "sites": [["Co", "2a", 0, 0, 0], ["Co", "2c", 0, 0, 0.5], ["Co", "4e", 0.25, 0.25, 0], ["O", "4i", 0.2322, 0, 0.1624], ["O", "8j", 0.0329, 0.1964, 0.7708], ["H", "4i", 0.2732, 0, 0.3376], ["H", "8j", 0.0341, 0.3042, 0.2716], ["Cl", "4i", 0.2827, 0, 0.7149]], "relaxed_in": "r²SCAN+U (U = 2.3 eV on Co)", "starting_structure": "a calculated one from the Materials Cloud three-dimensional crystals database, as copied in the data set Massive Atomic Diversity"}, "values": {"curie_temperature_K": null, "mean_field_temperature_K": null, "curie_weiss_temperature_K": -4.1, "model_keeps_the_order": false, "magnon_bandwidth_meV": null, "mean_spins_with_what_they_induce_μB": {"Co1": 3.0, "Co2": 3.0, "Co3": 3.0}, "chief_couplings": [{"pair": "Co1–Co2", "distance_Å": 3.11, "neighbours": 2, "spins": "opposed", "J_meV": -0.55}, {"pair": "Co1–Co3", "distance_Å": 3.12, "neighbours": 4, "spins": "parallel", "J_meV": 1.73}, {"pair": "Co1–Co3", "distance_Å": 5.76, "neighbours": 4, "spins": "parallel", "J_meV": -0.05}, {"pair": "Co2–Co3", "distance_Å": 3.43, "neighbours": 4, "spins": "opposed", "J_meV": -0.89}, {"pair": "Co2–Co3", "distance_Å": 5.19, "neighbours": 4, "spins": "opposed", "J_meV": 0.06}, {"pair": "Co3–Co3", "distance_Å": 3.44, "neighbours": 2, "spins": "parallel", "J_meV": -1.05}, {"pair": "Co3–Co3", "distance_Å": 5.94, "neighbours": 2, "spins": "parallel", "J_meV": -0.07}, {"pair": "Co3–Co3", "distance_Å": 6.22, "neighbours": 2, "spins": "parallel", "J_meV": -0.3}, {"pair": "Co2–Co2", "distance_Å": 6.23, "neighbours": 6, "spins": "parallel", "J_meV": -0.25}, {"pair": "Co1–Co1", "distance_Å": 6.23, "neighbours": 4, "spins": "parallel", "J_meV": -0.43}]}, "ground_state": {"method": "r²SCAN+U", "program": "dft", "energy_above_hull_meV_per_atom": 0, "magnetic_order": "ferrimagnetic", "kind_of_order_is_decided_in_this_method": false}, "notes_on_the_results": {"notes": ["They are fitted to E = −Σ J e·e over pairs of unit vectors, so a positive J favours parallel spins. There are 16 couplings, out to 6.2 Å, which take in those of longer bonds. Of the couplings, 5 are too small to tell from none, and taken as none. The fit misses the energies by 0.06 meV per spin, where those energies span 5.0 meV per spin. So large a misfit could hide weak couplings that matter, so the results are rough.", "All of one atom's couplings add up to: Co1 +6.11, Co2 +2.90, Co3 +2.14 meV. In such a sum each counts as positive where it favours this order. In the model, parallel spins lie 2.2 meV per spin above this order, with the structure held.", "Cooled in UppASD, the model ends in a spiral or canted state, 0.23 meV per spin below this order. That gain is 12.0% of the cooled state's energy. In that state the Co1–Co3 pairs at 3.12 Å that are parallel in this order have a mean cosine of +0.64, and the Co3–Co3 pairs at 3.44 Å that are parallel in this order have a mean cosine of +0.02.", "In a classical Monte Carlo (UppASD) the cooled state orders at 2.6 K, against 16 K in mean field. Since that state isn't the collinear order that was calculated, neither of its temperatures is given as a value. In a ferrimagnet the Curie–Weiss temperature describes only the susceptibility far above the transition, and says little about the transition itself.", "The remaining notes are on the crystal's structure and ground state.", "The crystal's structure is within 0.1 Å of space group R-3m.", "The crystal's relaxation began in space group R-3m with 18 atoms in the primitive cell, and didn't keep that symmetry.", "The magnetic order is undecided, since the lowest states are too close to rank with confidence."]}, "run_times": {"this_property": ["r²SCAN+U single point, 4 runs (18 atoms, 48 k-points, spin-polarised): 14 to 22 s each on 4 vCPUs (AMD EPYC), summing to 70 s.", "r²SCAN+U single point, 21 runs (spin-polarised): from 9 s (18 atoms, 48 k-points) to 1.7 min (36 atoms, 32 k-points) on 16 vCPUs (AMD EPYC), summing to 9.6 min.", "UppASD, classical Heisenberg Monte Carlo temperature scan with the model's ground state (4 spins and 29 couplings per cell, supercells of some thousands of spins): 26 s on 16 vCPUs (AMD EPYC).", "Together these used 2.7 vCPU-hours."]}}